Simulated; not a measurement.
{"capacitor": "A film of polar (Pca2₁) Hf₀.₅Zr₀.₅O₂ (001), 8 cation planes thick, at the polar bulk's lattice, between RuAl(110) electrodes, with 1/2 O added for each outermost cation at the top face", "model": "It's a periodic stack at 0 K, which starts as one domain with abrupt, coherent interfaces, though the search may move their outermost anions. One slab of the electrode joins the film's top to the next image's bottom, which shorts the capacitor. The cell's area is 79.2 Å², each plane has 6 of the film's cations, and the electrodes are strained onto it. The alloy is one ordered arrangement, with the same composition in every layer, so its gap can differ from a random alloy's. Unless a change is named, the film starts stoichiometric, with each face ending in half of a plane of O, one for each outermost cation. Polarisation is counted from the cubic fluorite's, with every O kept between its two planes of cations.", "method": "Plane-wave PAW DFT in VASP 6.6.1 at 520 eV, with 2 irreducible k-points, Gaussian smearing of 0.15 eV and no spin. For each face the learned potential PET-MAD proposed structures, from a basin-hopping search of the registry and the outermost atoms' places, at one orientation of the electrode. Where it found several low ones, they were ranked by three DFT steps each, in a film of 6 cation planes whose middle was held as in the bulk. The whole stack's atoms and its third cell vector were then relaxed in r²SCAN+rVV10, with PET-MAD proposing the steps. Every other method is a single point on that structure. A barrier is the distance from the Fermi level to the film's band edge, extrapolated to its outermost cations along the straight line of the electrostatic potential at its middle's atoms, whose slope is the field. In a polar (001) fluorite that line is fitted with a tail from each face, which falls to 31% a plane, so its field is the one that the middle would have without the faces' distortions. r²SCAN+rVV10's edges are those of a crystal that repeats the film's middle, on a Γ-centred mesh and without spin–orbit coupling. Each other method's edges are those, moved by its difference from r²SCAN+rVV10 in the bulk. r²SCAN+rVV10, PBEsol, LDA and RPBE, whose gaps are too small, are each self-consistent in the whole stack, as is TASK, whose gap is wider. The values with HSE06's edges keep r²SCAN+rVV10's potential and Fermi level in the stack. The polarisation is the Berry phase of the crystal that repeats the middle, and the displacement field adds the electrons' response to the film's field, by PBEsol's optical permittivity. A layer's offset is null where it lacks a fifth or more of the bulk's anions. A contact is a pair within 1.2 times the sum of its covalent radii, and isn't a bond where anions lie between two metals.", "known_errors": "These ideal interfaces miss our marks against measured ones, which are rough, oxidised and full of defects. Our 52 barriers with HSE06's edges are a mean of 0.6 eV (28%) off, counting three that we couldn't calculate as wholly wrong, and their changes between electrodes 0.47 eV (94%), with 71% of signs right. In GaN the Fermi level always came out too near the valence band, by up to 1.2 eV. In our own tests, HSE06 in the whole stack differed from its edges alone by a mean of 0.15 eV, and by up to 0.7 (25%). An electrode twice as thick moved two stacks' barriers by up to 0.07 eV (3%), and Quantum ESPRESSO matched VASP's PBEsol barriers to a mean of 0.01 eV (under 1%). The barriers' changes on switching also miss our mark. Eight are a mean of 0.7 eV (130%) from measured ones, which is worse than guessing no change. SrRuO₃'s screening length on BaTiO₃ is 2.1 and 3.4 times two measured ones. An electrode twice as thick moved two stacks' changes by 0.05 eV (14 and 10%). The four built-in voltages that we checked against measurements were a mean of 1.3 V (about 190%) off, and two had the wrong sign. These energies have no measured values to be checked against. Faces of nearly the same energy can have very different barriers, and the search can miss a lower one. Between HfO₂, Hf₀.₅Zr₀.₅O₂ and ZrO₂ on one electrode, beyond the usual shift between those films, 30% of the barriers differed by over 0.25 eV (14% of their mean), and the worst by 2.5 eV, which can reverse the change on switching. So such a difference may come from the face that was found, and not from the film or electrode.", "numerical_checks": {"polarised_upwards": "The relaxation took 6 DFT points, and left a largest force of 0.021 eV/Å. With the faces' tails fitted, r²SCAN+rVV10's voltage across the film, as the top's barrier less the bottom's, is 0.03 V, where a plain line gives -0.07. A single point with spin ended with moments of up to 0.37 µB, on Ru, and an energy 0.012 eV a cell lower. A finer k-mesh moves PBEsol's barriers by up to 0.011 eV (0.3% of its gap), and the voltage across the film from 0.065 to 0.069 V (by 7%). Spin moves r²SCAN+rVV10's barriers by up to 0.013 eV (0.3% of its gap), and the voltage across the film from 0.028 to 0.039 V (by 41%).", "polarised_downwards": "The relaxation took 8 DFT points, and left a largest force of 0.024 eV/Å. With the faces' tails fitted, r²SCAN+rVV10's voltage across the film, as the top's barrier less the bottom's, is -0.03 V, where a plain line gives 0.14. A single point with spin, repeated with a tighter tolerance as it hadn't settled, ended with moments of up to 0.41 µB, on Ru, and an energy 0.020 eV a cell lower. A finer k-mesh moves PBEsol's barriers by up to 0.006 eV (0.2% of its gap), and the voltage across the film from -0.045 to -0.052 V (by 15%). Spin moves r²SCAN+rVV10's barriers by up to 0.004 eV (0.1% of its gap), and the voltage across the film from -0.033 to -0.027 V (by 17%)."}, "the_film's_bulk": {"lattice": "stress-free", "atoms_in_its_cell": 12, "that_cell's_r²SCAN+rVV10_edges_A": [5.245, 5.035, 5.057], "angles_deg": [90.0, 90.0, 90.0], "gaps_eV": {"r²SCAN+rVV10": 4.59, "PBEsol": 4.03, "LDA": 3.97, "RPBE": 4.14, "TASK": 5.33, "HSE06": 5.75}, "the_polar_phase's_r²SCAN+rVV10_polarisation_across_the_film_uC_per_cm2": 54.7, "its_PBEsol_optical_permittivity": 5.22}, "the_electrodes": {"crystal": "CsCl-type RuAl", "face": "RuAl(110)", "r²SCAN+rVV10_bulk_a_b_c_A": [2.981, 2.981, 2.981], "principal_strains_to_fit_the_film_percent": [3.4, 1.6], "atomic_planes": 5, "atoms_in_its_first_plane": {"Al": 6, "Ru": 6}}, "on_switching": {"about": "Each polarity has its own lowest interfaces, so these include any change in their bonding or registry, which a real electrode may not follow. The effective screening length is ε₀ times the barrier's change over the displacement field's, and is negative where that bonding outweighs the imperfect screening.", "the_bottom_electrode": {"electron_barrier_with_the_polarisation_pointing_away_less_towards_it_eV": {"r²SCAN+rVV10": -0.08, "PBEsol": -0.08, "LDA": -0.08, "RPBE": -0.09, "TASK": -0.1, "the_methods_agree_in_sign": "yes", "PBEsol_on_a_finer_k-mesh": -0.07, "r²SCAN+rVV10_with_spin": -0.09}, "r²SCAN+rVV10_effective_screening_length_A": -0.006}, "the_top_electrode": {"electron_barrier_with_the_polarisation_pointing_away_less_towards_it_eV": {"r²SCAN+rVV10": 0.02, "PBEsol": -0.03, "LDA": -0.03, "RPBE": -0.03, "TASK": 0.07, "the_methods_agree_in_sign": "too close to tell", "PBEsol_on_a_finer_k-mesh": -0.05, "r²SCAN+rVV10_with_spin": 0.02}, "r²SCAN+rVV10_effective_screening_length_A": 0.001}, "built-in_voltage_as_the_top's_electron_barrier_less_the_bottom's_interpolated_to_no_displacement_field_V": {"r²SCAN+rVV10": 0.0, "PBEsol": 0.01, "LDA": 0.01, "RPBE": 0.01, "TASK": 0.0, "the_methods_agree_in_sign": "too close to tell"}, "mean_of_the_two_electron_barriers_upwards_less_downwards_eV": {"r²SCAN+rVV10": -0.05, "PBEsol": -0.02, "LDA": -0.02, "RPBE": -0.03, "TASK": -0.09, "the_methods_agree_in_sign": "too close to tell"}, "energy_polarised_upwards_less_downwards_J_per_m2": {"r²SCAN+rVV10": -0.24, "PBEsol": -0.25, "LDA": -0.25, "RPBE": -0.3, "the_methods_agree_in_sign": "yes", "PBEsol_on_a_finer_k-mesh": -0.23, "r²SCAN+rVV10_with_spin": -0.24}, "r²SCAN+rVV10_voltage_on_the_top_electrode_that_would_make_both_equally_stable_to_first_order_V": 0.22}, "what_the_change_does": {"about": "These are against the same capacitor with no change. The changed face was searched afresh, so they include any change in its reconstruction or registry, which can outweigh a small change's own effect. The O comes from O₂ at 0 K, with no zero-point energy or correction of the molecule's binding.", "without_the_change": "It stays polar, with 100% of the bulk's polarisation across its middle.", "polarised_upwards": {"outcome": "It stays polar, with 100% of the bulk's polarisation across its middle.", "shift_of_the_top's_electron_barrier_eV": {"r²SCAN+rVV10": -0.04, "PBEsol": -0.01, "LDA": 0.0, "RPBE": -0.02, "TASK": -0.08, "the_methods_agree_in_sign": "too close to tell"}, "energy_of_the_change_eV_for_each_atom_added": {"r²SCAN+rVV10": -4.06, "PBEsol": -3.73, "LDA": -4.2, "RPBE": -3.27, "the_methods_agree_in_sign": "yes", "PBEsol_on_a_finer_k-mesh": -3.71, "r²SCAN+rVV10_with_spin": -4.06}}, "polarised_downwards": {"outcome": "It stays polar, with 100% of the bulk's polarisation across its middle.", "shift_of_the_top's_electron_barrier_eV": {"r²SCAN+rVV10": 0.02, "PBEsol": 0.01, "LDA": 0.02, "RPBE": 0.02, "TASK": 0.04, "the_methods_agree_in_sign": "too close to tell"}, "energy_of_the_change_eV_for_each_atom_added": {"r²SCAN+rVV10": -3.66, "PBEsol": -3.32, "LDA": -3.79, "RPBE": -2.77, "the_methods_agree_in_sign": "yes", "PBEsol_on_a_finer_k-mesh": -3.33, "r²SCAN+rVV10_with_spin": -3.66}}}, "polarised_upwards": {"outcome": "It stays polar, with 100% of the bulk's polarisation across its middle.", "between_the_outermost_cation_planes_A": 17.65, "barriers_at_the_bottom_and_top_eV": {"HSE06's edges on r²SCAN+rVV10's line-up": {"for_electrons": [2.03, 2.06], "for_holes": [3.73, 3.7]}, "r²SCAN+rVV10": {"for_electrons": [1.61, 1.64], "for_holes": [2.99, 2.97]}, "PBEsol": {"for_electrons": [1.37, 1.43], "for_holes": [2.67, 2.6]}, "LDA": {"for_electrons": [1.31, 1.38], "for_holes": [2.68, 2.61]}, "RPBE": {"for_electrons": [1.42, 1.49], "for_holes": [2.73, 2.66]}, "TASK": {"for_electrons": [1.94, 1.96], "for_holes": [3.39, 3.38]}, "PBEsol_on_a_finer_k-mesh": {"for_electrons": [1.38, 1.44], "for_holes": [2.66, 2.59]}, "r²SCAN+rVV10_with_spin": {"for_electrons": [1.6, 1.64], "for_holes": [3.01, 2.97]}}, "upward_field_in_the_film_MV_per_cm": {"r²SCAN+rVV10": 0.2, "PBEsol": 0.4, "LDA": 0.4, "RPBE": 0.4, "TASK": 0.1}, "r²SCAN+rVV10_in_the_middle": {"upward_polarisation_of_its_structure_at_no_field_uC_per_cm2": 54.8, "upward_displacement_field_uC_per_cm2": 54.9, "strain_across_the_film_percent": 0.0}, "r²SCAN+rVV10_cation_planes_from_the_bottom": {"height_A": [0.0, 2.5, 5.04, 7.57, 10.1, 12.62, 15.15, 17.65], "cations'_offset_above_their_layer's_anions_A": [null, 0.28, 0.29, 0.29, 0.29, 0.29, 0.3, 0.3], "that_offset_in_the_bulk_A": [0.29, 0.29, 0.29, 0.29, 0.29, 0.29, 0.29, 0.29], "states_at_the_Fermi_level_per_eV_and_cation": [0.063, 0.0032, 0.00023, 1.8e-05, 2.1e-05, 0.00029, 0.0035, 0.063], "cations'_mean_Bader_charge_e": [2.49, 2.67, 2.67, 2.67, 2.67, 2.67, 2.66, 2.5]}, "r²SCAN+rVV10_interfaces": {"bottom": {"outermost_cations_to_the_electrode's_first_plane_A": 2.72, "that_plane's_buckling_A": 0.26, "outermost_non-metals'_heights_beyond_those_cations_A": {"O": [1.18, 1.19, 1.2, 1.4, 1.41, 1.56]}, "contacts_from_the_film_to_the_electrode": [{"pair": "O–Al", "per_nm2": 7.6, "shortest_and_mean_A": [1.83, 1.86]}, {"pair": "O–Ru", "per_nm2": 11.4, "shortest_and_mean_A": [2.13, 2.22]}, {"pair": "Zr–Ru", "per_nm2": 6.3, "shortest_and_mean_A": [2.72, 3.26]}, {"pair": "Hf–Ru", "per_nm2": 6.3, "shortest_and_mean_A": [2.76, 3.32]}, {"pair": "Zr–Al", "per_nm2": 2.5, "shortest_and_mean_A": [2.95, 2.98]}, {"pair": "Hf–Al", "per_nm2": 5.0, "shortest_and_mean_A": [3.07, 3.23]}], "Bader_charge_of_the_electrode's_nearer_half_e_per_nm2": 3.94, "outermost_non-metals'_mean_Bader_charges_e": {"O": -1.39}, "search": "PET-MAD relaxed 192 structures, and DFT tried 4. In J/m² over the chosen one they had 0.02, 0.00, 0.06, 0.20 in r²SCAN+rVV10, roughly, and -0.03, 0.00, 0.01, 0.13 on PET-MAD."}, "top": {"outermost_cations_to_the_electrode's_first_plane_A": 2.62, "that_plane's_buckling_A": 0.37, "outermost_non-metals'_heights_beyond_those_cations_A": {"O": [0.37, 0.45, 0.51, 0.58, 1.06, 1.16, 1.2, 1.2, 1.26]}, "contacts_from_the_film_to_the_electrode": [{"pair": "O–Al", "per_nm2": 7.6, "shortest_and_mean_A": [1.79, 1.86]}, {"pair": "O–Ru", "per_nm2": 11.4, "shortest_and_mean_A": [2.16, 2.25]}, {"pair": "Zr–Ru", "per_nm2": 7.6, "shortest_and_mean_A": [2.74, 3.11]}, {"pair": "Hf–Ru", "per_nm2": 6.3, "shortest_and_mean_A": [2.9, 3.21]}, {"pair": "Zr–Al", "per_nm2": 5.0, "shortest_and_mean_A": [2.92, 3.02]}, {"pair": "Hf–Al", "per_nm2": 5.0, "shortest_and_mean_A": [3.1, 3.26]}], "the_film_is_reconstructed_here": "Its atoms under the outermost cations lie up to 0.5 Å from the bulk's sites.", "Bader_charge_of_the_electrode's_nearer_half_e_per_nm2": 4.35, "outermost_non-metals'_mean_Bader_charges_e": {"O": -1.35}, "search": "PET-MAD relaxed 192 structures, and DFT tried 4. In J/m² over the chosen one they had 0.00, 0.09, 0.04, 0.09 in r²SCAN+rVV10, roughly, and 0.00, 0.01, 0.01, 0.02 on PET-MAD."}}, "r²SCAN+rVV10_structure": {"formula": "O99Hf24Zr24Al30Ru30", "cell_A": [[5.245, 0.0, 0.0], [0.005, 15.105, 0.0], [0.036, -6.391, 31.201]], "only_these_atoms_are_printed": "those from 0.7 Å inside the outermost cations' planes to 3.7 Å outside", "atoms_x_y_z_A": "Al 5.08 0.44 -2.90; Al 1.73 2.70 -2.88; Ru 4.12 10.39 -2.73; Al 3.67 12.91 -2.72; Ru 0.65 5.28 -2.72; Al 5.19 7.68 -2.70; Ru 2.51 7.93 -2.70; Ru 1.04 12.84 -2.70; Al 1.46 10.39 -2.67; Ru 2.54 0.22 -2.65; Al 3.23 5.39 -2.64; Ru 4.31 2.90 -2.64; O 0.80 14.76 -1.56; O 4.18 8.54 -1.41; O 0.89 3.46 -1.40; O 1.54 9.25 -1.20; O 3.41 4.20 -1.19; O 3.55 14.01 -1.18; Hf 5.14 4.97 -0.08; Zr 2.50 2.64 -0.04; Hf 5.12 9.96 -0.02; Zr 2.48 7.68 0.00; Zr 2.44 12.62 0.01; Hf 4.99 15.02 0.13; O 3.38 10.98 0.66; O 0.80 6.65 0.68; Hf 5.06 7.34 17.42; Hf 0.14 2.56 17.49; Hf 0.19 12.70 17.70; Zr 2.83 15.04 17.71; Zr 2.83 9.96 17.78; Zr 2.59 4.90 17.80; O 1.92 1.72 18.02; O 4.54 10.99 18.09; O 1.53 6.55 18.15; O 1.93 11.76 18.22; O 4.41 1.28 18.70; O 0.86 3.93 18.80; O 4.17 5.93 18.85; O 4.05 8.52 18.85; O 4.19 13.85 18.91; Ru 2.63 1.47 20.08; Al 1.71 11.48 20.11; Ru 4.32 4.15 20.13; Ru 4.35 11.48 20.21; Ru 0.91 6.56 20.22; Ru 0.81 13.94 20.25; Al 5.18 9.02 20.27; Ru 2.48 9.04 20.33; Al 0.02 1.31 20.35; Al 3.40 6.61 20.40; Al 1.76 3.91 20.41; Al 3.32 14.11 20.45"}}, "polarised_downwards": {"outcome": "It stays polar, with 100% of the bulk's polarisation across its middle.", "between_the_outermost_cation_planes_A": 17.57, "barriers_at_the_bottom_and_top_eV": {"HSE06's edges on r²SCAN+rVV10's line-up": {"for_electrons": [2.11, 2.08], "for_holes": [3.66, 3.7]}, "r²SCAN+rVV10": {"for_electrons": [1.69, 1.66], "for_holes": [2.93, 2.96]}, "PBEsol": {"for_electrons": [1.45, 1.4], "for_holes": [2.6, 2.65]}, "LDA": {"for_electrons": [1.39, 1.34], "for_holes": [2.61, 2.65]}, "RPBE": {"for_electrons": [1.52, 1.46], "for_holes": [2.64, 2.7]}, "TASK": {"for_electrons": [2.04, 2.03], "for_holes": [3.3, 3.32]}, "PBEsol_on_a_finer_k-mesh": {"for_electrons": [1.45, 1.4], "for_holes": [2.6, 2.65]}, "r²SCAN+rVV10_with_spin": {"for_electrons": [1.69, 1.66], "for_holes": [2.93, 2.96]}}, "upward_field_in_the_film_MV_per_cm": {"r²SCAN+rVV10": -0.2, "PBEsol": -0.3, "LDA": -0.2, "RPBE": -0.3, "TASK": -0.1}, "r²SCAN+rVV10_in_the_middle": {"upward_polarisation_of_its_structure_at_no_field_uC_per_cm2": -54.6, "upward_displacement_field_uC_per_cm2": -54.7, "strain_across_the_film_percent": -0.1}, "r²SCAN+rVV10_cation_planes_from_the_bottom": {"height_A": [0.0, 2.42, 4.95, 7.47, 10.0, 12.52, 15.06, 17.57], "cations'_offset_above_their_layer's_anions_A": [null, -0.3, -0.29, -0.29, -0.29, -0.29, -0.27, -0.3], "that_offset_in_the_bulk_A": [-0.29, -0.29, -0.29, -0.29, -0.29, -0.29, -0.29, -0.29], "states_at_the_Fermi_level_per_eV_and_cation": [0.098, 0.005, 0.00045, 3.8e-05, 8.4e-06, 9.8e-05, 0.0012, 0.029], "cations'_mean_Bader_charge_e": [2.34, 2.66, 2.67, 2.67, 2.67, 2.67, 2.67, 2.59]}, "r²SCAN+rVV10_interfaces": {"bottom": {"outermost_cations_to_the_electrode's_first_plane_A": 2.42, "that_plane's_buckling_A": 0.53, "outermost_non-metals'_heights_beyond_those_cations_A": {"O": [0.07, 0.16, 0.69, 0.73, 0.75, 0.93]}, "contacts_from_the_film_to_the_electrode": [{"pair": "O–Al", "per_nm2": 5.0, "shortest_and_mean_A": [1.83, 1.92]}, {"pair": "O–Ru", "per_nm2": 7.6, "shortest_and_mean_A": [2.16, 2.32]}, {"pair": "Zr–Ru", "per_nm2": 8.8, "shortest_and_mean_A": [2.46, 3.14]}, {"pair": "Hf–Ru", "per_nm2": 7.6, "shortest_and_mean_A": [2.59, 3.1]}, {"pair": "Zr–Al", "per_nm2": 6.3, "shortest_and_mean_A": [2.79, 3.04]}, {"pair": "Hf–Al", "per_nm2": 6.3, "shortest_and_mean_A": [2.81, 3.19]}], "the_film_is_reconstructed_here": "Its atoms under the outermost cations lie up to 0.7 Å from the bulk's sites.", "Bader_charge_of_the_electrode's_nearer_half_e_per_nm2": 0.25, "outermost_non-metals'_mean_Bader_charges_e": {"O": -1.37}, "search": "PET-MAD relaxed 192 structures, and DFT tried 4. In J/m² over the chosen one they had 0.00, 0.00, 0.08, 0.04 in r²SCAN+rVV10, roughly, and 0.00, 0.00, 0.03, 0.04 on PET-MAD."}, "top": {"outermost_cations_to_the_electrode's_first_plane_A": 2.84, "that_plane's_buckling_A": 0.69, "outermost_non-metals'_heights_beyond_those_cations_A": {"O": [1.17, 1.26, 1.28, 1.44, 1.46, 1.5, 1.65, 1.74, 1.75]}, "contacts_from_the_film_to_the_electrode": [{"pair": "O–Al", "per_nm2": 15.1, "shortest_and_mean_A": [1.81, 1.91]}, {"pair": "O–Ru", "per_nm2": 16.4, "shortest_and_mean_A": [2.05, 2.23]}, {"pair": "Zr–Ru", "per_nm2": 5.0, "shortest_and_mean_A": [2.8, 3.31]}, {"pair": "Hf–Ru", "per_nm2": 5.0, "shortest_and_mean_A": [2.81, 3.36]}, {"pair": "Hf–Al", "per_nm2": 3.8, "shortest_and_mean_A": [2.91, 3.18]}, {"pair": "Zr–Al", "per_nm2": 2.5, "shortest_and_mean_A": [3.02, 3.06]}], "Bader_charge_of_the_electrode's_nearer_half_e_per_nm2": 8.68, "outermost_non-metals'_mean_Bader_charges_e": {"O": -1.39}, "search": "PET-MAD relaxed 192 structures, and DFT tried 4. In J/m² over the chosen one they had 0.01, 0.00, 0.09, 0.09 in r²SCAN+rVV10, roughly, and -0.03, 0.00, 0.01, 0.07 on PET-MAD."}}, "r²SCAN+rVV10_structure": {"formula": "O99Hf24Zr24Al30Ru30", "cell_A": [[5.245, 0.0, 0.0], [0.005, 15.105, 0.0], [1.796, 7.286, 31.086]], "only_these_atoms_are_printed": "those from 0.7 Å inside the outermost cations' planes to 3.7 Å outside", "atoms_x_y_z_A": "Al 2.28 5.57 -2.70; Al 0.53 3.06 -2.70; Al 3.91 0.73 -2.59; Ru 3.02 10.70 -2.56; Al 3.98 7.96 -2.54; Ru 5.00 12.97 -2.38; Ru 1.42 8.10 -2.33; Ru 3.13 3.19 -2.32; Al 2.32 13.23 -2.28; Al 0.38 10.53 -2.28; Ru 1.31 0.53 -2.23; Ru 4.94 5.51 -2.17; O 4.66 0.65 -0.93; O 3.34 8.14 -0.75; O 3.42 13.38 -0.73; O 0.64 9.31 -0.69; Zr 2.63 10.04 -0.22; O 3.14 3.07 -0.16; O 0.49 4.43 -0.07; Hf 5.16 7.42 -0.04; Zr 2.69 0.13 -0.03; Zr 2.48 4.97 0.01; Hf 5.08 2.48 0.09; Hf 0.00 12.78 0.20; O 4.50 8.50 16.88; O 4.54 3.49 16.89; O 1.85 4.12 16.92; Hf 0.18 0.03 17.50; Zr 2.80 7.47 17.53; Hf 0.15 10.19 17.55; Zr 2.82 2.46 17.59; Zr 2.76 12.45 17.60; Hf 0.12 5.15 17.62; O 4.44 11.64 18.74; O 1.76 10.80 18.83; O 3.99 6.19 18.84; O 4.45 1.20 19.01; O 1.74 1.34 19.03; O 1.36 7.06 19.07; O 0.46 14.05 19.22; O 3.07 13.65 19.30; O 3.07 3.70 19.32; Al 4.54 12.93 20.11; Al 2.59 10.06 20.25; Ru 3.13 7.61 20.31; Ru 5.13 10.38 20.34; Al 0.51 0.43 20.36; Ru 1.39 5.25 20.39; Al 4.04 5.18 20.41; Al 0.44 7.88 20.42; Ru 3.12 0.35 20.44; Al 1.97 2.77 20.47; Ru 4.67 2.79 20.52; Ru 1.80 13.02 20.79"}}, "run_times": ["r²SCAN+rVV10 relaxation of the film's bulk crystal in VASP (12 atoms): 974 s on 32 vCPUs (AMD EPYC).", "r²SCAN+rVV10, PBEsol, LDA, RPBE, TASK band edges of the film's bulk crystal in VASP (12 atoms): 110 s on 32 vCPUs (AMD EPYC).", "HSE06 band edges of the film's bulk crystal in VASP (12 atoms): 2,856 s on 32 vCPUs (AMD EPYC).", "r²SCAN+rVV10 Berry phases and PBEsol optical permittivity of the film's bulk crystal in VASP (12 atoms): 1,084 s on 32 vCPUs (AMD EPYC).", "r²SCAN+rVV10 relaxation of an electrode's bulk crystal in VASP (2 atoms): 301 s on 16 vCPUs (AMD EPYC).", "r²SCAN+rVV10 relaxation and single points of a molecule in VASP (2 atoms): 313 s on 16 vCPUs (AMD EPYC).", "search for an interface's structure with the learned potential PET-MAD, 4 runs (132 to 135 atoms): 526 to 844 s each on 32 vCPUs (AMD EPYC, Intel Xeon).", "first relaxation of a capacitor with the learned potential PET-MAD, 18 runs (168 to 207 atoms): 15 to 46 s each on 8 vCPUs (AMD EPYC, Intel Xeon).", "r²SCAN+rVV10 relaxation of a capacitor in VASP, with steps from PET-MAD, 18 runs (168 to 207 atoms): 1,291 to 6,326 s each on 32 vCPUs (AMD EPYC, Intel Xeon).", "r²SCAN+rVV10 single point of a capacitor in VASP, with Bader charges by critic2, 3 runs (204 to 207 atoms): 1,305 to 1,481 s each on 32 vCPUs (AMD EPYC, Intel Xeon).", "PBEsol, LDA, RPBE single points of a capacitor in VASP, 3 runs (204 to 207 atoms): 1,835 to 2,349 s each on 32 vCPUs (AMD EPYC).", "PBEsol single point of a capacitor in VASP, 3 runs (204 to 207 atoms): 1,155 to 1,369 s each on 32 vCPUs (Intel Xeon).", "r²SCAN+rVV10 single point of a capacitor with spin in VASP, 3 runs (204 to 207 atoms): 2,741 to 3,271 s each on 32 vCPUs (AMD EPYC).", "TASK single point of a capacitor in VASP, 3 runs (204 to 207 atoms): 1,121 to 1,906 s each on 32 vCPUs (AMD EPYC, Intel Xeon).", "r²SCAN+rVV10 band edges and Berry phase of a crystal that repeats the film's middle in VASP, 3 runs (12 atoms): 87 to 143 s each on 32 vCPUs (AMD EPYC).", "tighter r²SCAN+rVV10 single point of a capacitor with spin in VASP (207 atoms): 4,517 s on 32 vCPUs (Intel Xeon)."]}